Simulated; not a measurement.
{"formula": "BaDy2CuO5", "space_group": "Pnma", "property": "the electronic and static permittivities, Born charges and optical vibrations at Γ", "method": {"name": "the dielectric response, starting from the crystal as relaxed in PBE", "program": "Our DFT code and perhaps", "run_in": "PBE", "as_run": ["Our DFT code calculated the response to a field by perturbation theory in PBE, for the relaxed crystal, in its magnetic order and averaged over that order's domains."], "by_quantity": ["birefringence: PBE, of the electrons alone, at long wavelengths; in size", "refractive index: PBE, of the electrons alone, at long wavelengths"], "in_general": "Perturbation theory gives the electronic permittivity and, except in most magnets, the Born charges. Where it can't take the ground state's functional, another stands in. Harmonic vibrations give the ions' part. Against measurements, r²SCAN's electronic permittivity was typically 5% off (HSE06's 2%), at worst 31% high or 66% low, and the top frequency 3%. Across 120 crystals, r²SCAN's static permittivity was typically 4% off below 20, and 21% above. Our DFT code gives the electrons' response and force constants. A repeat uses VASP. Our own scripts take slopes where runs give only forces or Berry phases, impose symmetry and sum rules, find the modes, and apply Gonze and Lee's formulas.", "caveats": ["In our tests r²SCAN's ε∞ was 7% above measurement in GaAs, but 29% in Cu₂O, whose band edge has d states.", "Our PAW files hold the 4f electrons of Dy in the core, as those of a trivalent ion, so its 4f moments and levels are left out unless a method treats that shell by name."]}, "caution": "Some of these results are doubtful; see the notes after them.", "structure": {"cell": {"a": 12.233, "b": 5.696, "c": 7.236}, "sites": [["Ba", "4c", 0.095, 0.25, 0.0673], ["Dy", "4c", 0.2132, 0.25, 0.612], ["Dy", "4c", 0.4261, 0.25, 0.896], ["Cu", "4c", 0.3389, 0.25, 0.2804], ["O", "4c", 0.4014, 0.25, 0.5825], ["O", "8d", 0.0683, 0.506, 0.661], ["O", "8d", 0.2278, 0.0039, 0.3538]], "relaxed_in": "PBE", "starting_structure": "a measured one from the Crystallography Open Database"}, "values": {"electronic_permittivity": 6.46, "static_permittivity": null, "refractive_index": 2.542, "birefringence": 0.519, "lowest_optical_vibration_at_Γ_in_cm⁻¹": null, "highest_vibration_at_Γ_without_the_longitudinal_shift_in_cm⁻¹": null, "highest_vibration_at_Γ_with_the_longitudinal_shift_in_cm⁻¹": null}, "notes_on_the_results": {"notes": ["Our DFT code calculated the response to a field by perturbation theory in PBE, for the relaxed crystal, in its magnetic order and averaged over that order's domains.", "Electronic permittivity ε∞, with the ions held: 7.11 along a, 7.41 along b and 4.86 along c, with a mean of 6.46. Well below the gap and above the vibrations, the mean gives a refractive index of 2.542, and the birefringence is 0.519. In PBE, whose gaps are usually too narrow, the least direct gap is only 0.86 eV, so the index and the figures that follow from it may be too large. In our tests r²SCAN's ε∞ was 7% above measurement in GaAs, but 29% in Cu₂O, whose band edge has d states.", "Born charges in e, as means over directions, with their range over an element's sites: Ba +2.83, Dy +3.69 to +4.18, Cu +1.50, O −2.64 to −2.38.", "The run for the vibrations at Γ was stopped at our time limit, so neither they nor the static permittivity are given."], "on_the_method": {"caveats": ["In PBE, whose gaps are usually too narrow, the least direct gap is only 0.86 eV, so the index and the figures that follow from it may be too large."]}}, "run_times": {"this_calculation": ["Our DFT code, PBE DFPT Γ-point phonons, permittivity and Born charges with their ground state, unfinished (72 atoms, 32 k-points, spin-polarised): 15 h on 32 vCPUs (Intel Xeon).", "Our DFT code, PBE DFPT permittivity and Born charges with their ground state (72 atoms, 32 k-points, 144-point k-mesh for the field's response in a reduced basis, spin-polarised): 30 min on 32 vCPUs (AMD EPYC).", "Together these used 496 vCPU-hours."]}}